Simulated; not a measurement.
{"step": "CH3NH* → CH3N* + H*", "face": "HfN(100)", "about": "Part of a network of reactions for the thermal atomic layer deposition of HfN on itself. The slab was cut from the crystal at rev-vdW-DF2's lattice (a = 4.529 Å), and is 6.9 Å thick, with its lowest 50% of atoms held and Hf and N outermost. In rev-vdW-DF2 it had the lowest surface energy of 6 endings with the film's own formula, of 6 low-index faces that aren't polar, each in its smallest cell. In rev-vdW-DF2's tests of this slab with Cl, CO and an adatom, a finer k-mesh than the energies' moved an energy of adsorption by up to 0.02 eV (1.1%), a wider cell (where the site was the same) by 0.01 eV (0.6%), and more held layers by 0.07 eV (3.0%), where the percentages are of those energies' mean size. Its low work function can bring the program's warning of density in the vacuum, but 7.5 Å more vacuum moved the energies of NH₃, NH₂ and Br by at most 0.001 eV (0.1% of their binding). Vibrations are taken on a rigid slab, so by the reduced mass the stretch of a bond to one of its N, other than H's, can be a quarter or more too low.", "method": "Plane-wave PAW DFT in our DFT code. rev-vdW-DF2 made the structures and vibrations, from starts that learned potentials proposed, and r²SCAN+rVV10, optB88-vdW and RPBE are single points on those structures. optB88-vdW is close kin to rev-vdW-DF2, so their agreement shows little, and RPBE has no dispersion, so it binds large fragments too weakly. A star marks what is adsorbed. Each fragment is alone in its cell on a clean face, where a film that grows is crowded and rough. Energies are electronic, with no zero-point energy unless they say so. The slab is Hf40N40, with its lowest 40 atoms held, in a cell of 1.03 nm² by 25 Å, with a dipole correction. Its k-mesh is 2×2 shifted for structures and 3×3 for energies, which are extrapolated from a Gaussian smearing of 0.2 eV. Each energy had a search for lower electronic states. rev-vdW-DF2's also tested for a magnet, and the other methods have spin only where it found one. Wavenumbers are with the slab held still, so by the reduced mass the stretch of a bond to one of its atoms is too low, by up to about half where that atom is much the lighter. Reactants and products are each at their lowest found, and apart, from runs that aren't among those timed here. Atoms count as bonded within 1.22 times the sum of their covalent radii plus 0.1 Å, and hollows of different stacking aren't told apart.", "search": "The learned potential PET-MAD began 18 scans and 40 guesses with the bonds half made, and refined the lowest, which it also tried at 24 other places. Another learned potential climbed from 32 copies of the lowest tops. DFT tried 2 of the lowest paths, and a lower one may exist. Moves between sites and conformers are taken to be faster than the step. One calculator jumped between all these structures, which is the likely cause of any warning on its trajectory's energy.", "known_errors": ["Against 15 barriers of small molecules on Ru, Rh, Ir and NiAl, derived from measurements (three are those of functionals that match molecular beams, one of them RPBE), the mean absolute error was 0.41 eV (46% of the mean size) in rev-vdW-DF2, 0.50 (55%) in r²SCAN+rVV10, 0.35 (39%) in optB88-vdW and 0.16 (18%) in RPBE. On average rev-vdW-DF2 put the 7 from the gas 0.56 eV (77%) too low, the 5 splittings on the surface 0.29 eV (31%) too low and the 3 recombinations 0.28 eV (22%) too high. In rev-vdW-DF2, 29 differences between them of over 0.2 eV (0.87 on average) were 58% off, and 86% had the right sign. So rev-vdW-DF2 missed our pass mark (0.2 eV and 25%, with differences under 50% off and 85% right in sign). RPBE met it. Trends between faces are barely tested. No measured case had a halogen, a precursor or a large ligand, or was on Mo or a silicide.", "A random 162 steps were searched again on PET-MAD alone, about three times as hard and from another seed. In rev-vdW-DF2 its top was over 0.1 eV lower (about 14% of a typical barrier) in 24, and that much higher in 11. Only 10 of the lower ones were converged saddles that lead to the products, and those were at most 0.5 eV lower.", "As a test of the program alone, VASP made r²SCAN+rVV10 single points on the same structures for 1099 steps of smaller fragments without spin. Its barriers differed from our DFT code's by a mean 0.004 eV (0.6% of their mean size), and by at most 0.03."], "outcome": "The top is a saddle that was converged on DFT's forces, with a negative curvature along its mode. DFT relaxations from its two sides gave the structures before and after it. Those could stop at 0.05 eV/Å, so either may be a shelf and no true minimum.", "top_above_the_reactants_eV": {"rev-vdW-DF2": 1.62, "r²SCAN+rVV10": 1.65, "optB88-vdW": 1.57, "RPBE": 1.4, "range": "0.25 eV, 16% of their mean size (0.08 eV without RPBE)"}, "reaction_energy_eV": {"rev-vdW-DF2": 0.47, "r²SCAN+rVV10": 0.25, "optB88-vdW": 0.3, "RPBE": 0.06, "range": "0.41 eV, 152% of their mean size (0.22 eV without RPBE)", "signs": "agree"}, "rates": {"about": "By transition-state theory, at kT/h over the highest in free energy of the top and the two sides, with no tunnelling, diffusion or count of equivalent paths. Where two fragments meet, a constant is per site, and is to be multiplied by both coverages. The adsorbate's atoms vibrate harmonically on a rigid slab, with imaginary modes and those under 50 cm⁻¹ raised to that, which understates the entropy of what is loosely bound.", "°C": [200, 300, 400], "forward": {"rev-vdW-DF2_zero_point_change_to_the_top_eV": -0.21, "rev-vdW-DF2_prefactor_over_the_top_at_300_°C_per_s": "6.1e+13", "log10_rate_constant_per_s": {"rev-vdW-DF2": [-1.3, 1.4, 3.3], "r²SCAN+rVV10": [-1.6, 1.2, 3.1], "optB88-vdW": [-0.9, 1.8, 3.6], "RPBE": [1.0, 3.3, 5.0], "range": [2.6, 2.1, 1.9], "range_without_RPBE": [0.7, 0.6, 0.5]}}, "backward": {"rev-vdW-DF2_zero_point_change_to_the_top_eV": -0.01, "rev-vdW-DF2_prefactor_over_the_top_at_300_°C_per_s": "4.3e+12", "log10_rate_constant_per_s": {"rev-vdW-DF2": [0.6, 2.7, 4.2], "r²SCAN+rVV10": [-2.1, 0.5, 2.3], "optB88-vdW": [-0.8, 1.5, 3.2], "RPBE": [-1.5, 1.0, 2.8], "range": [2.7, 2.2, 1.9], "range_without_RPBE": [2.7, 2.2, 1.9]}}}, "in_rev-vdW-DF2": {"apart": {"CH3NH*": "N to 2 Hf", "CH3N*": "N to 1 Hf", "H*": "H to 1 Hf"}, "along_the_path": {"before": {"eV_against_the_top_on_the_structures_mesh": -1.58, "parting_N5–H6_Å": 1.02, "bonded": "N to 1 Hf"}, "top": {"eV_against_the_top_on_the_structures_mesh": 0.0, "parting_N5–H6_Å": 1.57, "bonded": "N to 1 Hf; H to 1 Hf"}, "after": {"eV_against_the_top_on_the_structures_mesh": -1.01, "parting_N5–H6_Å": 3.57, "bonded": "N to 1 Hf; H to 1 Hf"}}, "at_the_top": {"bonds_to_the_slab_Å": {"N5–Hf(s)": [1.91], "H6–Hf(s)": [2.02]}, "own_bonds_Å": {"C1–H2": 1.11, "C1–H3": 1.11, "C1–H4": 1.11, "C1–N5": 1.43}, "bader_charge_e": -1.01, "bader_charges_e": {"C1": 0.4, "H2": -0.01, "H3": -0.01, "H4": -0.01, "N5": -1.18, "H6": -0.2}, "work_function_eV": {"clean": 2.87, "with_it": 3.19}, "d_band_centre_of_the_bonded_atoms_when_clean_eV": 1.44, "largest_move_of_a_slab_atom_Å": 0.55, "wavenumbers_cm-1": "1168i 41 67 90 234 319 466 755 1066 1081 1211 1231 1382 1419 1433 2849 2885 2903", "structure_Å": "C1 0.00 0.00 3.73; H2 0.93 -0.39 4.19; H3 -0.08 1.06 4.03; H4 -0.85 -0.53 4.19; N5 0.02 -0.14 2.31; H6 -0.45 1.23 1.71; Hf(s) 0.04 -0.22 0.40"}}, "run_times": ["a search for a fragment's poses with the learned potential PET-MAD (86 atoms): 184 s on 16 vCPUs (Intel Xeon).", "a search for a step's saddles with the learned potential PET-MAD (86 atoms): 656 s on 16 vCPUs (Intel Xeon).", "rev-vdW-DF2 search for a saddle and its ends in our DFT code, with the learned potential PET-MAD choosing the steps (86 atoms): 909 s on 16 vCPUs (AMD EPYC).", "rev-vdW-DF2 relaxation of a slab in our DFT code (80 atoms): 41 s on 16 vCPUs (AMD EPYC).", "rev-vdW-DF2 single point on a slab in our DFT code, with a search for lower electronic states, 3 runs (80 to 86 atoms): 50 to 641 s each on 16 vCPUs (AMD EPYC, Intel Xeon).", "r²SCAN+rVV10 single point on a slab in our DFT code, with a search for lower electronic states, 2 runs (80 to 86 atoms): 185 to 423 s each on 16 vCPUs (AMD EPYC, Intel Xeon).", "optB88-vdW single point on a slab in our DFT code, with a search for lower electronic states, 2 runs (80 to 86 atoms): 68 to 126 s each on 16 vCPUs (AMD EPYC).", "RPBE single point on a slab in our DFT code, with a search for lower electronic states, 2 runs (80 to 86 atoms): 60 to 71 s each on 16 vCPUs (AMD EPYC).", "searches for saddles and their ends with a learned potential, and not DFT (86 atoms): 6 s on one shared H100.", "rev-vdW-DF2 force constants of an adsorbate by finite differences in our DFT code (86 atoms): 794 s on 16 vCPUs (AMD EPYC)."]}